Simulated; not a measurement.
{"formula": "Li3N", "space_group": "P6_3/mmc", "property": "orbital make-up of the electronic states", "method": {"name": "r²SCAN, with Löwdin's projections of the states", "program": "our DFT code", "known_error": "In our tests on 61 crystals, our DFT code and VASP agreed within 0.05 eV on a centre and 1 point on a share nine times in ten, but another choice of orbitals often changes a share by 10 to 60% of itself, and typically moves a centre by 0.1 eV, or by 0.3 for an early metal's d and 0.7 for a metal's p."}, "notes": ["Our DFT code projects the states on free atoms' orbitals, made orthogonal by Löwdin's method, and our own script averages over energy, so counts and shares are approximate.", "A shell's centre is the mean energy of the middle 80% of its filled states, over all its element's atoms, and its marks are the means around their 10% and 90% points. Its count includes its share of the bonds, so a formally empty shell has one too.", "What a shell has below the lowest energy that is counted, as in the 2s bands of N, O and F, is left out, so its count can be short.", "Energies are from the valence-band top, and states are counted down to −12 eV. A shell may have gaps between its marks, so its centre is a mean and needn't be a level. Weight in a distant band can pull a mark far out, and the centre too.", "The shares of the highest filled and the lowest empty state are means over any states that are degenerate with them. Those within 0.3 eV can differ, since a flatter band nearby can outweigh that state.", "The remaining notes are on the crystal's structure and ground state.", "A real form can lie above another if it is made at high pressure or temperature. DFT can also misrank two forms, as r²SCAN puts rutile above anatase, and hcp Co above bcc.", "The gap in r²SCAN is typically 20 to 30% too narrow, by our tests."], "caution": "Some of these results are doubtful; see the notes after them.", "values": {"filled_shells": {"N 2p": {"electrons_per_atom": 4.9, "centre_eV": -1.48, "lower_mark_eV": -2.6, "upper_mark_eV": -0.6}}, "shares_within_0.3_eV_of_the_valence_band_top_percent": {"N 2p": 95, "the rest": 5}, "shares_within_0.3_eV_of_the_conduction_band_bottom_percent": {"N 2p": 3, "the rest": 97}, "shares_of_the_highest_filled_state_percent": {"N 2p": 97, "the rest": 3}, "shares_of_the_lowest_empty_state_percent": {"the rest": 100}}, "structure": {"cell": {"a": 3.523, "c": 6.267}, "sites": [["Li", "2b", 0, 0, 0.25], ["Li", "4f", "1/3", "2/3", 0.5773], ["N", "2c", "1/3", "2/3", 0.25]], "relaxed_in": "r²SCAN", "starting_structure": "a calculated one from the Materials Project"}, "ground_state": {"method": "r²SCAN", "program": "our DFT code", "energy_above_hull_meV_per_atom": 8, "magnetic_order": "none"}, "notes_on_the_results": {"notes": ["The rest of the states lies in shells that aren't named, such as most elements' outer s, or in no orbital, as between the atoms. At the conduction-band bottom it is so large that the named shells are a poor description. Most metals' empty p shells aren't projected on, so their neighbours' counts and shares take in part of that weight.", "The remaining notes are on the crystal's structure and ground state.", "The crystal lies 8 meV per atom above another structure of this formula, a measured one (COD 4311893) in space group P6/mmm."]}, "run_times": {"this_property": ["Our DFT code, r²SCAN single point with density of states (8 atoms, 256 k-points, 2,916-point k-mesh for the density of states): 6 s on 4 vCPUs (AMD EPYC)."]}}